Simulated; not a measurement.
{"formula": "ThCd2Pb", "space_group": "P4/mmm", "property": "orbital make-up of the electronic states", "method": {"name": "r²SCAN, with Löwdin's projections of the states", "program": "our DFT code", "known_error": "In our tests on 61 crystals, our DFT code and VASP agreed within 0.05 eV on a centre and 1 point on a share nine times in ten, but another choice of orbitals often changes a share by 10 to 60% of itself, and typically moves a centre by 0.1 eV, or by 0.3 for an early metal's d and 0.7 for a metal's p."}, "notes": ["Our DFT code projects the states on free atoms' orbitals, made orthogonal by Löwdin's method, and our own script averages over energy, so counts and shares are approximate.", "A shell's centre is the mean energy of the middle 80% of its filled states, over all its element's atoms, and its marks are the means around their 10% and 90% points. Its count includes its share of the bonds, so a formally empty shell has one too.", "In our tests against measurement (in arXiv:1505.05245 and arXiv:2007.11150), r²SCAN put the d states of Zn and Cd 1.6 to 3.2 eV too high.", "Energies are from the Fermi level, and states are counted down to −12 eV, or −17 for Th 6d, Cd 4d, Pb 6s and Pb 6p. A shell may have gaps between its marks, so its centre is a mean and needn't be a level. Weight in a distant band can pull a mark far out, and the centre too.", "Densities of states are of both spins, and are converged to about 5%, except beside narrow peaks and in dips. Those at the Fermi level are averaged over about 0.1 eV, so beside a steep edge they take in its tail.", "The rest of the states lies in shells that aren't named, such as most elements' outer s, or in no orbital, as between the atoms. Most metals' empty p shells aren't projected on, so their neighbours' counts and shares take in part of that weight.", "The d shell of Th is wide enough to take in part of the neighbours' states, so its weight in the filled states and at the Fermi level can be too high.", "The f shell of Th is empty in the free atom, so its count is mixed in from other states, and its weight in the filled states and at the Fermi level depends much on the projection.", "These states are calculated without spin–orbit coupling, which would split Pb 6p, Th 5f and Th 6d."], "structure": {"cell": {"a": 4.631, "c": 4.973}, "sites": [["Th", "1a", 0, 0, 0], ["Cd", "2e", 0, 0.5, 0.5], ["Pb", "1c", 0.5, 0.5, 0]], "relaxed_in": "r²SCAN", "starting_structure": "a calculated one from the Open Quantum Materials Database"}, "values": {"filled_shells": {"Th 6d": {"electrons_per_atom": 3.5, "centre_eV": -2.0, "lower_mark_eV": -6.5, "upper_mark_eV": -0.4}, "Th 5f": {"electrons_per_atom": 0.4, "centre_eV": -1.08, "lower_mark_eV": -5.0, "upper_mark_eV": -0.1}, "Cd 4d": {"electrons_per_atom": 9.9, "centre_eV": -8.99, "lower_mark_eV": -9.3, "upper_mark_eV": -8.7}, "Pb 6s": {"electrons_per_atom": 1.6, "centre_eV": -8.78, "lower_mark_eV": -9.8, "upper_mark_eV": -5.5}, "Pb 6p": {"electrons_per_atom": 3.0, "centre_eV": -2.41, "lower_mark_eV": -5.1, "upper_mark_eV": -0.8}}, "states_at_the_fermi_level_per_eV_per_atom": 0.47, "mean_states_per_eV_per_atom_in_ranges_from_the_fermi_level": {"−1.5 to 0 eV": 0.57, "−0.3 to 0 eV": 0.59, "0 to 0.3 eV": 0.49, "0 to 1.5 eV": 0.8}, "shares_at_the_fermi_level_percent": {"Th 6d": 41, "Th 5f": 18, "Pb 6p": 15, "Pb 6s": 1, "Cd 4d": 1, "the rest": 24}, "states_at_the_fermi_level_per_eV_per_atom_of_its_element": {"Th 6d": 0.78, "Th 5f": 0.34, "Cd 4d": 0.008, "Pb 6s": 0.02, "Pb 6p": 0.28}}, "ground_state": {"method": "r²SCAN", "program": "our DFT code", "energy_above_hull_meV_per_atom": 15, "magnetic_order": "none"}, "notes_on_the_results": {"notes": ["Within 1.5 eV of the Fermi level the density of states, per eV and atom and averaged over about 0.1 eV, is highest (1.36) at +1.35 eV. Within 1.5 eV of the Fermi level it is lowest (0.45) at +0.05 eV."]}, "run_times": {"this_property": ["Our DFT code, r²SCAN single point with density of states (4 atoms, 448 k-points, 2,548-point k-mesh for the density of states): 14 s on 4 vCPUs (AMD EPYC)."]}}